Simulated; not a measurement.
{"reaction": "SiMe3(NC4H8) + NH3 → SiMe2(NH2)(NC4H8) + CH4", "what": "Exchange of Me in trimethyl(pyrrolidino)silane with NH3, in the gas", "ligands": {"Me": "methyl", "NC4H8": "pyrrolidino", "NH2": "amido"}, "about": "Each species is calculated as one uncharged molecule in vacuum, in its lowest form found, whatever its form in a real solid, liquid or vapour. Molecules are chosen to fill series, and some have never been made.", "series": ["Exchange of Me in SiMe3Z with NH3, in the gas", "Exchange of Me in SiMe3(NC4H8) with a co-reactant, in the gas"], "method": {"program": "The DFT code, in Gaussian basis sets, with all electrons and scalar relativity (X2C).", "structures": "Shapes, conformers and spins were searched with the learned potential OrbMol-v2. The lowest few of each spin were then relaxed in PBE0-D3(BJ), which also gave the harmonic vibrations. That used x2c-TZVPPall on C and H, and the energies' basis on other atoms.", "energies": "Single points on those structures, each with a search for lower electronic states, in x2c-TZVPPall (quadruple zeta from K on) with added diffuse functions, and with no counterpoise correction. Open shells are unrestricted, and so is a singlet where that lowers it. Each species has the spin that is lowest in ωB97M-V, which is the main method. ωB97M(2) is a double hybrid.", "CCSD(T)": "On restricted Hartree–Fock orbitals, in x2c-TZVPPall, plus MP2's change on going to x2c-QZVPPall with added diffuse functions. Hf to Hg instead have cc-pwCVTZ-PP and cc-pwCVQZ-PP, with core potentials. The valence is correlated, with any shells just under it, and the rest is frozen. It isn't extrapolated to a complete basis.", "thermal_terms": "An ideal gas at 1 bar, of rigid rotors with PBE0-D3(BJ)'s unscaled harmonic vibrations. The entropy of modes under about 100 cm⁻¹ is damped by Grimme's formula. Only one conformer counts, so entropies and free energies of floppy molecules are rough. All the methods share these terms, and the spin–orbit shift.", "charges_and_bond_orders": "Intrinsic charges and spin populations come from the DFT code's own form of intrinsic atomic orbitals, and bond orders are Wiberg–Mayer indices in similar orbitals.", "spin_orbit_coupling": "Only degenerate radicals' first-order lowering is counted, from their PBE0 orbitals, or for a free atom from the DFT code's built-in PBE atom."}, "check_against_measurements": "On 30 measured exchange enthalpies (nearly all the mean, per ligand, of replacing all of a centre's halides, methyls or hydrides with HF or water), ωB97M-V is off by a mean of 5 kJ/mol (11%), and passes the marks that were set beforehand. Its changes between like molecules are 19% off, and 58 of the 58 clear ones have the right sign. The other methods' mean errors are PBE0-D3(BJ) 15% on 32, r²SCAN-D4 10% on 32, ωB97M(2) 9.7%, CCSD(T) 7.6%. Cases that the two ωB97M functionals were probably fitted to don't count for those.", "check_of_the_search": "Of 139 random reactions that were searched again, with 2.5 times the effort and other random starts, 0 of 263 species and 2 of 32 saddles came out over 4 kJ/mol lower. The largest fall in a barrier was 41 kJ/mol (13%). The reaction enthalpies moved by a mean of 0.1 kJ/mol (0.04%). That leaves out 1 whose repeat hadn't ended.", "products_less_reactants": {"enthalpy_at_298_K_kJ_per_mol": {"ωB97M-V": -64.3, "PBE0-D3(BJ)": -60.4, "r²SCAN-D4": -65.5, "ωB97M(2)": -64.9, "CCSD(T)": -65.3}, "agreement": "The 5 values agree on its sign. They span 5 kJ/mol, or 8% of ωB97M-V's.", "its_parts_kJ_per_mol": {"ωB97M-V electronic energy": -63.7, "spin–orbit shift": 0.0, "PBE0-D3(BJ) zero-point energy": -0.2, "heating to 298 K": -0.5}, "PBE0-D3(BJ)_entropy_at_298_K_J_per_mol_K": -6, "ωB97M-V_Gibbs_energy_at_1_bar_kJ_per_mol": {"298 K": -63, "500 K": -62, "700 K": -61}, "D3(BJ)_dispersion's_part_of_PBE0's_value_kJ_per_mol": 1.7}, "barrier": {"path": "One step, in the reactant's spin, in which one molecule of the co-reactant binds to the centre, and passes a hydrogen to the leaving ligand's donor atom. No other mechanism was searched, and one may be faster. Any complex of the two reactants isn't calculated here. Where a Lewis acid meets a base such as NH3 or H2O, the barrier from their complex can be higher by 100 kJ/mol or more.", "search": "It's the lowest found in 24 tries with the learned potential OrbMol-v2, refined in PBE0-D3(BJ). Only the potential's own saddle, which lies close by, was followed downhill to both sides.", "check_against_measurements": "This kind of step is unchecked, as the check had no such case. A check on 9 measured activation energies (of β-hydride elimination from alkyls of B, Al and Ga, and of the decay of SiH4, Si2H6 and GeH4) missed its marks, as only 5 gave a saddle in PBE0. With ωB97M-V added for such saddles, 9 of the same cases give one, and ωB97M-V is off by a mean of 10 kJ/mol (6.3%), and most on Si2H6, whose saddle lies under its products. Its changes between like molecules are 83% off, and too few are clear for a verdict.", "from_the_separate_reactants_to_the_saddle_without_tunnelling": {"enthalpy_at_298_K_kJ_per_mol": {"ωB97M-V": 205.4, "PBE0-D3(BJ)": 196.3, "r²SCAN-D4": 194.6, "ωB97M(2)": 211.4, "CCSD(T)": 211.2}, "agreement": "The 5 values agree on its sign. They span 17 kJ/mol, or 8% of ωB97M-V's.", "its_parts_kJ_per_mol": {"ωB97M-V electronic energy": 212.7, "spin–orbit shift": 0.0, "PBE0-D3(BJ) zero-point energy": -2.5, "heating to 298 K": -4.9}, "PBE0-D3(BJ)_entropy_at_298_K_J_per_mol_K": -160, "ωB97M-V_Gibbs_energy_at_1_bar_kJ_per_mol": {"298 K": 253, "500 K": 286, "700 K": 318}, "D3(BJ)_dispersion's_part_of_PBE0's_value_kJ_per_mol": -13.9}, "saddle_in_PBE0-D3(BJ)": {"imaginary_wavenumber_cm⁻¹": 820, "breaking": [{"bond": "N–H", "length_Å": 1.123, "order": 0.6}, {"bond": "Si–C", "length_Å": 2.46, "order": 0.29}], "forming": [{"bond": "C–H", "length_Å": 1.616, "order": 0.23}, {"bond": "Si–N", "length_Å": 1.916, "order": 0.54}], "moving_hydrogen's_intrinsic_charge_e": 0.32, "centre's_intrinsic_charge_e": 1.32, "atoms_Å": "Si 0.000 0.000 0.000; C 1.055 1.079 -1.104; H 1.121 2.096 -0.716; H 0.646 1.119 -2.116; H 2.058 0.663 -1.189; C 0.624 -0.958 1.479; H 0.611 -0.343 2.381; H 0.011 -1.845 1.657; H 1.639 -1.310 1.301; C 0.973 -1.851 -1.296; H 0.815 -2.901 -1.013; H 1.969 -1.592 -0.930; H 1.041 -1.820 -2.392; C -2.435 2.258 2.363; C -2.237 3.202 1.163; C -1.627 2.303 0.083; N -0.973 1.242 0.817; C -1.919 0.906 1.859; H -1.842 2.590 3.216; H -3.474 2.200 2.688; H -1.546 4.006 1.416; H -3.169 3.661 0.830; H -0.930 2.834 -0.567; H -2.442 1.917 -0.563; H -2.776 0.321 1.465; H -1.459 0.307 2.646; N -1.456 -0.848 -0.913; H -0.599 -1.481 -1.267; H -2.143 -1.303 -0.325; H -1.925 -0.289 -1.615"}}, "rates": {"method": "Transition-state theory for this one path, with no tunnelling or recrossing, for a free precursor molecule in 100 Pa of the co-reactant. It's capped where the step or its reverse would outrun the collisions of hard spheres 5 Å across. Where the two bind by over about 90 kJ/mol, most of the precursor can be held as their complex, and reacts more slowly than this. It's the forward rate alone, in the high-pressure limit, so a small molecule at a reactor's pressure can be far slower, and a surface far faster. The rates aren't checked against measurements, and an error of 10 kJ/mol changes one 8-fold at 300 °C. The methods share their entropies, whose error can be tenfold too, and isn't in the spread.", "200 °C": {"log10_of_the_rate_per_s": {"ωB97M-V": -21.1, "PBE0-D3(BJ)": -20.1, "r²SCAN-D4": -19.9, "ωB97M(2)": -21.7, "CCSD(T)": -21.7}, "spread_across_methods_in_powers_of_ten": 1.9, "in_ωB97M-V": {"set_by": "the saddle", "ΔH_kJ_per_mol": 206, "log10_of_the_prefactor_of_exp(−ΔH/RT)_per_s": 1.7}}, "300 °C": {"log10_of_the_rate_per_s": {"ωB97M-V": -17.0, "PBE0-D3(BJ)": -16.2, "r²SCAN-D4": -16.0, "ωB97M(2)": -17.6, "CCSD(T)": -17.6}, "spread_across_methods_in_powers_of_ten": 1.5, "in_ωB97M-V": {"set_by": "the saddle", "ΔH_kJ_per_mol": 207, "log10_of_the_prefactor_of_exp(−ΔH/RT)_per_s": 1.8}}, "400 °C": {"log10_of_the_rate_per_s": {"ωB97M-V": -14.2, "PBE0-D3(BJ)": -13.5, "r²SCAN-D4": -13.3, "ωB97M(2)": -14.6, "CCSD(T)": -14.6}, "spread_across_methods_in_powers_of_ten": 1.3, "in_ωB97M-V": {"set_by": "the saddle", "ΔH_kJ_per_mol": 208, "log10_of_the_prefactor_of_exp(−ΔH/RT)_per_s": 1.9}}}, "species": [{"species": "SiMe3(NC4H8)", "name": "trimethyl(pyrrolidino)silane", "formula": "C7H17NSi", "spin": "singlet", "starts_relaxed": {"by the learned potential": 24, "by DFT, until clearly higher": 2}, "in_PBE0-D3(BJ)": {"bonds_to_the_centre": [{"ligand": "Me", "count": 3, "distances_Å": {"Si–C": 1.87}, "bond_order": 0.88, "relaxed_force_constant_N_per_m": 287, "ligand's_intrinsic_charge_e": -0.3}, {"ligand": "NC4H8", "count": 1, "distances_Å": {"Si–N": 1.731}, "bond_order": 0.84, "relaxed_force_constant_N_per_m": 376, "ligand's_intrinsic_charge_e": -0.37}], "angles_degrees": {"C–Si–C": [109, 111], "C–Si–N": [108, 113]}, "centre's_charge_e": {"intrinsic": 1.29, "Bader": 2.93}, "dipole_moment_D": 0.27, "highest_filled_level_eV": -6.04, "orbital_gap_eV": 5.79, "zero_point_energy_kJ_per_mol": 604.6, "entropy_at_298_K_J_per_mol_K": 454, "strongest_harmonic_infrared_bands_[cm⁻¹,km/mol]": [[853, 161], [886, 111], [1111, 148], [1271, 113], [2939, 163]], "atoms_Å": "Si 0.000 0.000 0.000; C 0.933 1.010 -1.267; H 0.313 1.248 -2.134; H 1.801 0.453 -1.630; H 1.290 1.948 -0.837; C 1.117 -0.473 1.423; H 1.480 0.413 1.949; H 0.606 -1.112 2.146; H 1.984 -1.027 1.055; C -0.637 -1.566 -0.819; H -1.196 -2.181 -0.111; H 0.184 -2.173 -1.210; H -1.302 -1.331 -1.654; C -2.826 1.918 2.131; C -2.924 2.657 0.783; C -2.179 1.752 -0.205; N -1.277 0.985 0.630; C -2.042 0.640 1.811; H -2.281 2.520 2.859; H -3.804 1.693 2.559; H -2.436 3.630 0.844; H -3.956 2.827 0.473; H -1.632 2.314 -0.963; H -2.902 1.105 -0.730; H -2.747 -0.186 1.617; H -1.389 0.329 2.627"}}, {"species": "NH3", "name": "ammonia", "formula": "H3N", "smiles": "N", "spin": "singlet"}, {"species": "SiMe2(NH2)(NC4H8)", "name": "aminodimethyl(pyrrolidino)silane", "formula": "C6H16N2Si", "spin": "singlet", "starts_relaxed": {"by the learned potential": 32, "by DFT, until clearly higher": 3}, "in_PBE0-D3(BJ)": {"bonds_to_the_centre": [{"ligand": "Me", "count": 2, "distances_Å": {"Si–C": 1.871}, "bond_order": 0.84, "relaxed_force_constant_N_per_m": 284, "ligand's_intrinsic_charge_e": -0.32}, {"ligand": "NH2", "count": 1, "distances_Å": {"Si–N": 1.723}, "bond_order": 0.87, "relaxed_force_constant_N_per_m": 375, "ligand's_intrinsic_charge_e": -0.38}, {"ligand": "NC4H8", "count": 1, "distances_Å": {"Si–N": 1.72}, "bond_order": 0.84, "relaxed_force_constant_N_per_m": 400, "ligand's_intrinsic_charge_e": -0.36}], "angles_degrees": {"C–Si–C": [109], "C–Si–N": [105, 107, 115], "N–Si–N": [106]}, "centre's_charge_e": {"intrinsic": 1.39, "Bader": 3.02}, "dipole_moment_D": 0.46, "highest_filled_level_eV": -6.03, "orbital_gap_eV": 5.75, "zero_point_energy_kJ_per_mol": 577.6, "entropy_at_298_K_J_per_mol_K": 454, "strongest_harmonic_infrared_bands_[cm⁻¹,km/mol]": [[882, 144], [900, 144], [1116, 175], [2947, 170], [3129, 100]], "atoms_Å": "Si 0.000 0.000 0.000; C 0.756 0.631 -1.591; H 0.506 -0.002 -2.446; H 1.845 0.647 -1.499; H 0.426 1.648 -1.813; C 0.615 -1.738 0.329; H 0.155 -2.153 1.228; H 0.369 -2.396 -0.508; H 1.700 -1.766 0.461; N 0.412 0.899 1.410; H 1.221 0.654 1.955; H 0.215 1.884 1.472; C -3.915 0.602 0.470; C -3.799 0.746 -1.060; C -2.457 0.088 -1.409; N -1.706 0.136 -0.174; C -2.654 -0.169 0.877; H -3.924 1.583 0.947; H -4.823 0.081 0.776; H -3.791 1.798 -1.346; H -4.626 0.270 -1.588; H -1.931 0.602 -2.214; H -2.630 -0.950 -1.739; H -2.877 -1.248 0.916; H -2.261 0.125 1.850"}}, {"species": "CH4", "name": "methane", "formula": "CH4", "smiles": "C", "spin": "singlet"}], "run_times": ["search over shapes, conformers and spins, with the learned potential OrbMol-v2, 4 runs (4 to 26 atoms): 11 to 108 s each on 4 vCPUs (AMD EPYC, Intel Xeon).", "PBE0-D3(BJ) relaxations and vibrations, in the DFT code, 2 runs (25 to 26 atoms): 102 to 116 s each on 8 vCPUs (AMD EPYC).", "single points in four functionals, with PBE0's charges and bond orders, in the DFT code, 2 runs (25 to 26 atoms): 89 to 110 s each on 8 vCPUs (AMD EPYC).", "PBE0-D3(BJ) relaxations and vibrations, in the DFT code, 2 runs (4 to 5 atoms): 7 s each on 4 vCPUs (AMD EPYC).", "single points in four functionals, with PBE0's charges and bond orders, in the DFT code, 2 runs (4 to 5 atoms): 14 to 15 s each on 4 vCPUs (AMD EPYC).", "CCSD(T) in a triple-zeta basis, and MP2 in a quadruple-zeta one, in the DFT code, 2 runs (25 to 26 atoms): 322 to 391 s each on 32 vCPUs (AMD EPYC).", "CCSD(T) in a triple-zeta basis, and MP2 in a quadruple-zeta one, in the DFT code, 2 runs (4 to 5 atoms): 3 to 5 s each on 4 vCPUs (AMD EPYC).", "search for the saddle point, with the learned potential OrbMol-v2 (30 atoms): 604 s on 4 vCPUs (AMD EPYC).", "PBE0-D3(BJ) saddle search and vibrations, in the DFT code (30 atoms): 69 s on 16 vCPUs (AMD EPYC).", "single points in four functionals, with PBE0's charges and bond orders, in the DFT code (30 atoms): 72 s on 16 vCPUs (AMD EPYC).", "CCSD(T) in a triple-zeta basis, and MP2 in a quadruple-zeta one, in the DFT code (30 atoms): 32 s on one H200."]}